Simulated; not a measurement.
{"formula": "Co5Pt6Cu", "space_group": "Cmmm", "property": "relaxed structure and formation energy", "method": {"name": "r²SCAN", "program": "our DFT code", "known_error": "On magnetic metals in our tests, it missed measured formation enthalpies by 0.08 eV per atom and volumes by 2% on average. Its competing phases and elements may have used any of our builds. Put on one zero, their energies agreed within 0.13 meV per atom in nine of ten, but about one magnetic run in fifty ended in another state."}, "notes": ["A learned potential took the relaxation's first steps, and DFT finished it. No distortion of lower symmetry was looked for, except any that an order of spins or orbitals brings, so the crystal may be unstable against one.", "The values with spin–orbit coupling rest on a further run, with no atom moved and the spins started along c. All the others leave it out. In our tests on six compounds, our DFT code and VASP differed by 0.01 eV per atom on average in the coupling's effect on the formation energy.", "The hull is built from a list of measured and predicted phases of these elements, in the same method. Most of those were relaxed by a learned potential and then loosely by DFT, which in a few left the potential's cell as it was.", "In our tests the cohesive energies of 22 transition metals missed by 0.4 eV per atom on average, and a compound carries its elements' errors in proportion.", "The states at the Fermi level are averaged over about 0.1 eV.", "A label such as Co1 counts that element's sites, in the structure's order.", "The formation energy is relative to ferromagnetic fcc Co (lower in r²SCAN than its usual form), fcc Pt and fcc Cu.", "Our list of phases has no other structure of this formula, so none was compared.", "r²SCAN puts the magnetic metals Cr, Fe and Co too low in energy beside many of their compounds, so one that has been made can seem unstable, most of all where that element is among its competing phases. In our tests, the formation energies of CoSb, Co₂P, Zr₂Co, HfCo₂, FeGe, FeSi and Cr₃Si lay about 0.1 to 0.2 eV per atom above measured ones, but those of Pt's alloys with Cr or Fe (CrPt₃, FePt, FePt₃ and Fe₃Pt) lay about as far below.", "r²SCAN can give a metal moments that are too large, or that the real one lacks, and can choose the wrong order."], "structure": {"cell": {"a": 3.754, "b": 11.642, "c": 7.382}, "sites": [["Co", "2a", 0, 0, 0], ["Co", "4i", 0, 0.333, 0], ["Co", "4j", 0, 0.3262, 0.5], ["Pt", "4l", 0, 0.5, 0.2528], ["Pt", "8n", 0, 0.1664, 0.2477], ["Cu", "2d", 0, 0, 0.5]], "relaxed_in": "r²SCAN", "before_relaxation": {"source": "a calculated one from the Alexandria database", "space_group": "Cmmm", "cell": {"a": 3.84, "b": 11.543, "c": 7.396}, "sites": [["Co", "2a", 0, 0, 0], ["Co", "4i", 0, 0.3331, 0], ["Co", "4j", 0, 0.3256, 0.5], ["Pt", "4l", 0, 0.5, 0.2489], ["Pt", "8n", 0, 0.1672, 0.2469], ["Cu", "2d", 0, 0, 0.5]]}}, "values": {"formation_energy_eV_per_atom": -0.135, "energy_above_hull_meV_per_atom": 14, "cohesive_energy_eV_per_atom": 5.27, "band_gap_eV": 0.0, "states_at_fermi_level_per_eV_per_atom": 0.67, "unenhanced_sommerfeld_coefficient_mJ_per_K2_per_mol_of_atoms": 1.58, "density_g_per_cm3": 15.74, "volume_Å3_per_atom": 13.44, "magnetic_order": "ferromagnetic", "kind_of_order_is_decided_in_this_method": true, "net_moment_μB_per_formula_unit": 12.64, "formation_energy_with_spin_orbit_eV_per_atom": -0.122, "band_gap_with_spin_orbit_eV": 0.0, "states_at_fermi_level_with_spin_orbit_per_eV_per_atom": 0.7, "dimensions_of_bonding": 3, "is_polar": false, "nearest_neighbours_Å": {"Co–Co": 2.58, "Co–Pt": 2.62, "Pt–Cu": 2.62}, "neighbours": {"Co1": "8 Pt (4 at 2.65 and 4 at 2.66 Å) and 4 Co at 2.70 Å [cuboctahedron]", "Co2": "8 Pt (4 at 2.62, 2 at 2.67 and 2 at 2.69 Å) and 4 Co (2 at 2.69 and 2 at 2.70 Å) [cuboctahedron]", "Co3": "2 Co at 2.58 Å, 8 Pt (2 at 2.63, 4 at 2.65 and 2 at 2.72 Å) and 2 Cu at 2.76 Å [cuboctahedron]", "Pt1": "2 Cu at 2.62 Å, 6 Co (2 at 2.65, 2 at 2.69 and 2 at 2.72 Å) and 4 Pt at 2.70 Å [cuboctahedron]", "Pt2": "7 Co at 2.62 to 2.67 Å, 1 Cu at 2.69 Å and 4 Pt at 2.70 Å [cuboctahedron]", "Cu": "8 Pt (4 at 2.62 and 4 at 2.69 Å) and 4 Co at 2.76 Å [cuboctahedron]"}, "shortest_distances_of_other_pairs_Å": {"Cu–Cu": 3.75}, "lowest_mixture_of_other_formulas": [{"formula": "CoPt2", "space_group": "I4/mmm", "share_of_atoms": 0.4, "formation_energy_eV_per_atom": -0.152, "structure_is_from": "Alexandria"}, {"formula": "CoPt2Cu", "space_group": "P4/mmm", "share_of_atoms": 0.333, "formation_energy_eV_per_atom": -0.17, "structure_is_from": "Alexandria"}, {"formula": "Co3Pt", "space_group": "P6_3/mmc", "share_of_atoms": 0.267, "formation_energy_eV_per_atom": -0.117, "structure_is_from": "the Materials Project"}], "energy_above_that_mixture_meV_per_atom": 14}, "run_times": {"relaxation_and_ground_state": ["The learned potential PET-OMat, first guess at the structure, which DFT may not use (12 atoms): 9 s on 4 vCPUs (AMD EPYC).", "Our DFT code, r²SCAN single point, 2 runs (12 atoms): 17 s (288 k-points, light settings) and 22 s (60 k-points, spin-polarised) on 4 vCPUs (AMD EPYC).", "Our DFT code, r²SCAN single point, 35 runs (spin-polarised): from 11 s (12 atoms, 288 k-points, light settings) to 3.1 min (24 atoms, 378 k-points) on 16 vCPUs (AMD EPYC), summing to 37 min.", "Our DFT code, r²SCAN relaxation, 11 runs (spin-polarised): from 25 s (12 atoms, 240 k-points, 6 steps) to 5.8 min (48 atoms, 60 k-points, 7 steps) on 16 vCPUs, summing to 20 min.", "Our DFT code, r²SCAN single point (12 atoms, 72 k-points, spin-polarised): 3.9 min on 4 vCPUs (AMD EPYC).", "Our DFT code, r²SCAN single point with band energies (12 atoms, 756 k-points, bands at 244 k-points, spin-polarised): 53 s on 16 vCPUs (AMD EPYC).", "Our DFT code, r²SCAN single point with density of states (12 atoms, 108 k-points, 864-point k-mesh for the density of states, spin-polarised): 22 s on 16 vCPUs (AMD EPYC).", "Our DFT code, r²SCAN+SOC single point with density of states (12 atoms, 108 k-points, 864-point k-mesh for the density of states): 63 s on 16 vCPUs (AMD EPYC).", "Together these used 16 vCPU-hours."]}}